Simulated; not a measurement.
{"formula": "Ra2YbPuO6", "space_group": "Fm-3m", "property": "altermagnetism and spin splitting", "method": {"name": "r²SCAN+U (U = 1 eV on Pu)", "program": "dft", "known_error": "Its classing of a given order agreed with a second analysis for all 137 antiferromagnets in our tests, so it is as sure as the calculated order and structure."}, "notes": ["The values leave out spin–orbit coupling.", "The remaining notes are on the crystal's structure and ground state.", "Nearly all the compounds of Ra from which the hull is built are copies of like elements' compounds, so a missing competing phase is likelier than usual.", "r²SCAN binds trivalent Yb too weakly, by about 0.6 eV for each Yb atom beyond its usual error, and divalent YbCl₂ by 0.4, in our tests against measurement. It also puts Yb's filled 4f levels too high, which narrows the gap of a compound of divalent Yb or closes it.", "The moments on plutonium are the spins alone, without the orbital moment, which opposes the spin and is usually as large or larger. The real moments on plutonium, and their order, may be quite different, or they may vanish.", "Beside the open 4f shell of trivalent Ce, Eu or Yb, the gap in r²SCAN+U usually opens at the 4f levels, and was 4 to 8 times too narrow in our tests on five oxides.", "r²SCAN+U can choose the wrong magnetic order, or give one to a crystal that really has none."], "values": {"is_altermagnet": false, "largest_spin_moment_within_a_sphere_μB": 2.77}, "structure": {"cell": {"a": 8.717}, "sites": [["Ra", "8c", 0.25, 0.25, 0.25], ["Yb", "4a", 0, 0, 0], ["Pu", "4b", 0.5, 0.5, 0.5], ["O", "24e", 0.2543, 0, 0]], "relaxed_in": "r²SCAN+U (U = 1 eV on Pu)", "starting_structure": "a guess, made by putting other elements into another crystal's structure, with its cell estimated from like compounds, by learned potentials and a fit to DFT's volumes"}, "ground_state": {"method": "r²SCAN+U", "program": "dft", "energy_above_hull_meV_per_atom": 0, "magnetic_order": "antiferromagnetic"}, "notes_on_the_results": {"notes": ["In the calculated order, Pu spins are opposed in 2/3 of the Pu–Pu pairs at 6.16 Å and in none at 8.72 Å. In the calculated order, Yb spins are opposed in 2/3 of the Yb–Yb pairs at 6.16 Å and in none at 8.72 Å. The real crystal's pattern can be another.", "It isn't an altermagnet, since a translation takes one spin's atoms to the other's, which makes the two spins' bands the same at every k-point. None of the orders that were searched is one."]}}